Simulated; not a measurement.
{"formula": "C35H27N3O2", "space_group": "C2", "property": "orbital make-up of the electronic states", "method": {"name": "r²SCAN+rVV10, with Löwdin's projections of the states", "program": "our DFT code", "known_error": "In our tests on 61 crystals, our DFT code and VASP agreed within 0.05 eV on a centre and 1 point on a share nine times in ten, but another choice of orbitals often changes a share by 10 to 60% of itself, and typically moves a centre by 0.1 eV, or by 0.3 for an early metal's d and 0.7 for a metal's p."}, "notes": ["Our DFT code projects the states on free atoms' orbitals, made orthogonal by Löwdin's method, and our own script averages over energy, so counts and shares are approximate.", "A shell's centre is the mean energy of the middle 80% of its filled states, over all its element's atoms, and its marks are the means around their 10% and 90% points. Its count includes its share of the bonds, so a formally empty shell has one too.", "What a shell has below the lowest energy that is counted, as in the 2s bands of N, O and F, is left out, so its count can be short.", "Energies are from the valence-band top, and states are counted down to −12 eV. A shell may have gaps between its marks, so its centre is a mean and needn't be a level. Weight in a distant band can pull a mark far out, and the centre too.", "The shares of the highest filled and the lowest empty state are means over any states that are degenerate with them. Those within 0.3 eV can differ, since a flatter band nearby can outweigh that state.", "The rest of the states lies in shells that aren't named, such as most elements' outer s, or in no orbital, as between the atoms.", "The remaining notes are on the crystal's structure and ground state.", "In a crystal of molecules, the gap in r²SCAN+rVV10 was typically 35 to 45% narrower than by G₀W₀ in our tests."], "values": {"filled_shells": {"C 2p": {"electrons_per_atom": 2.8, "centre_eV": -4.27, "lower_mark_eV": -9.0, "upper_mark_eV": -0.5}, "H 1s": {"electrons_per_atom": 0.7, "centre_eV": -5.16, "lower_mark_eV": -9.3, "upper_mark_eV": -2.4}, "O 2p": {"electrons_per_atom": 4.3, "centre_eV": -4.44, "lower_mark_eV": -8.8, "upper_mark_eV": -0.8}, "N 2p": {"electrons_per_atom": 3.6, "centre_eV": -2.88, "lower_mark_eV": -8.4, "upper_mark_eV": -0.4}}, "shares_within_0.3_eV_of_the_valence_band_top_percent": {"C 2p": 85, "N 2p": 10, "O 2p": 2, "H 1s": 1, "the rest": 2}, "shares_within_0.3_eV_of_the_conduction_band_bottom_percent": {"C 2p": 64, "N 2p": 28, "O 2p": 3, "H 1s": 1, "the rest": 4}, "shares_of_the_highest_filled_state_percent": {"C 2p": 92, "N 2p": 5, "H 1s": 1, "the rest": 1}, "shares_of_the_lowest_empty_state_percent": {"C 2p": 51, "N 2p": 40, "O 2p": 3, "H 1s": 1, "the rest": 5}}, "structure": {"cell": {"a": 19.157, "b": 6.472, "c": 13.752, "beta": 130.62}, "sites": [["C", "2a", 0, 0, 0], ["C", "4c", 0.0041, 0.6743, 0.921], ["C", "4c", 0.0059, 0.8902, 0.919], ["C", "4c", -0.0034, 0.5553, 0.1708], ["C", "4c", 0.0057, 0.3172, 0.2931], ["C", "4c", 0.016, 0.5359, 0.3491], ["C", "4c", 0.0767, 0.0404, 0.6867], ["C", "4c", 0.0808, 0.2076, 0.754], ["C", "4c", 0.1129, 0.5858, 0.4685], ["C", "4c", 0.1584, 0.4536, 0.5741], ["C", "4c", 0.157, 0.9458, 0.7272], ["C", "4c", 0.1588, 0.7588, 0.4742], ["C", "4c", 0.1664, 0.2792, 0.8624], ["C", "4c", 0.2053, 0.1649, 0.3122], ["C", "4c", 0.2491, 0.4925, 0.6828], ["C", "4c", 0.2422, 0.0184, 0.8352], ["C", "4c", 0.2466, 0.1857, 0.9028], ["C", "4c", 0.2492, 0.7982, 0.5836], ["H", "2a", 0, 0.1679, 0], ["H", "4c", 0.0111, 0.9702, 0.8549], ["H", "4c", 0.01, -0.0169, 0.6028], ["H", "4c", 0.0333, 0.5594, 0.6366], ["H", "4c", 0.0653, 0.2214, 0.365], ["H", "4c", 0.1239, 0.3177, 0.5717], ["H", "4c", 0.1245, 0.8611, 0.3925], ["H", "4c", 0.1534, 0.815, 0.6749], ["H", "4c", 0.1346, 0.1969, 0.2282], ["H", "4c", 0.1706, 0.4086, 0.916], ["H", "4c", 0.1876, 0.7448, 0.0127], ["H", "4c", 0.1952, 0.4442, 0.1333], ["H", "4c", 0.2162, 0.4339, 0.4132], ["H", "4c", 0.2162, 0.8877, 0.2364], ["O", "4c", 0.0108, 0.6712, 0.7537], ["N", "2a", 0, 0.5665, 0], ["N", "4c", 0.006, 0.3606, 0.1885]], "relaxed_in": "r²SCAN+rVV10", "starting_structure": "a measured one from the Crystallography Open Database"}, "ground_state": {"method": "r²SCAN+rVV10", "program": "our DFT code", "energy_above_hull_meV_per_atom": 208, "magnetic_order": "none"}, "notes_on_the_results": {"notes": ["The remaining notes are on the crystal's structure and ground state.", "Its volume ends 7% smaller than in the measured structure from which it began. The calculation leaves out thermal and zero-point expansion."]}, "run_times": {"this_property": ["Our DFT code, r²SCAN+rVV10 single point with density of states (67 atoms, 5×5×5 k-mesh, 10×10×10 k-mesh for the density of states): 16 min on 16 vCPUs (AMD EPYC)."]}}